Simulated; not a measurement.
{"formula": "La4SbAsSe2", "space_group": "P2/m", "property": "orbital make-up of the electronic states", "method": {"name": "r²SCAN+rVV10, with Löwdin's projections of the states", "program": "our DFT code", "known_error": "In our tests on 61 crystals, our DFT code and VASP agreed within 0.05 eV on a centre and 1 point on a share nine times in ten, but another choice of orbitals often changes a share by 10 to 60% of itself, and typically moves a centre by 0.1 eV, or by 0.3 for an early metal's d and 0.7 for a metal's p."}, "notes": ["Our DFT code projects the states on free atoms' orbitals, made orthogonal by Löwdin's method, and our own script averages over energy, so counts and shares are approximate.", "A shell's centre is the mean energy of the middle 80% of its filled states, over all its element's atoms, and its marks are the means around their 10% and 90% points. Its count includes its share of the bonds, so a formally empty shell has one too.", "Energies are from the Fermi level, and states are counted down to −12 eV, or −17 for La 5d, Sb 5s, Sb 5p, As 4s, As 4p and Se 4p. A shell may have gaps between its marks, so its centre is a mean and needn't be a level. Weight in a distant band can pull a mark far out, and the centre too.", "Densities of states are of both spins, and are converged to about 5%, except beside narrow peaks and in dips. Those at the Fermi level are averaged over about 0.1 eV, so beside a steep edge they take in its tail.", "The rest of the states lies in shells that aren't named, such as most elements' outer s, or in no orbital, as between the atoms. Most metals' empty p shells aren't projected on, so their neighbours' counts and shares take in part of that weight.", "The d shell of La is wide enough to take in part of the neighbours' states, so its weight in the filled states and at the Fermi level can be too high.", "The f shell of La is empty in the free atom, so its count is mixed in from other states, and its weight in the filled states and at the Fermi level depends much on the projection.", "These states are calculated without spin–orbit coupling, which would split Sb 5p and Se 4p."], "structure": {"cell": {"a": 7.588, "b": 4.404, "c": 7.649, "beta": 109.51}, "sites": [["La", "2m", 0.2469, 0, 0.7402], ["La", "2n", 0.2538, 0.5, 0.2603], ["Sb", "1a", 0, 0, 0], ["As", "1f", 0, 0.5, 0.5], ["Se", "1e", 0.5, 0.5, 0], ["Se", "1g", 0.5, 0, 0.5]], "relaxed_in": "r²SCAN+rVV10", "starting_structure": "a calculated one from the Alexandria database"}, "values": {"filled_shells": {"La 5d": {"electrons_per_atom": 2.0, "centre_eV": null, "lower_mark_eV": null, "upper_mark_eV": -0.4}, "La 4f": {"electrons_per_atom": 0.2, "centre_eV": -2.19, "lower_mark_eV": -4.6, "upper_mark_eV": -0.2}, "Sb 5s": {"electrons_per_atom": 1.4, "centre_eV": -9.25, "lower_mark_eV": -9.3, "upper_mark_eV": -8.9}, "Sb 5p": {"electrons_per_atom": 3.6, "centre_eV": -2.38, "lower_mark_eV": -3.3, "upper_mark_eV": -1.9}, "As 4s": {"electrons_per_atom": 1.5, "centre_eV": -10.55, "lower_mark_eV": -10.6, "upper_mark_eV": -10.5}, "As 4p": {"electrons_per_atom": 3.8, "centre_eV": -2.56, "lower_mark_eV": -3.3, "upper_mark_eV": -2.1}, "Se 4p": {"electrons_per_atom": 4.5, "centre_eV": -4.25, "lower_mark_eV": -4.8, "upper_mark_eV": -3.2}}, "states_at_the_fermi_level_per_eV_per_atom": 0.4, "mean_states_per_eV_per_atom_in_ranges_from_the_fermi_level": {"−1.5 to 0 eV": 0.17, "−0.3 to 0 eV": 0.39, "0 to 0.3 eV": 0.41, "0 to 1.5 eV": 0.88}, "shares_at_the_fermi_level_percent": {"La 5d": 73, "La 4f": 14, "Se 4p": 3, "Sb 5p": 3, "As 4p": 2, "the rest": 5}, "states_at_the_fermi_level_per_eV_per_atom_of_its_element": {"La 5d": 0.59, "La 4f": 0.11, "Sb 5s": 0.001, "Sb 5p": 0.092, "As 4s": 0.002, "As 4p": 0.068, "Se 4p": 0.054}}, "ground_state": {"method": "r²SCAN+rVV10", "program": "our DFT code", "energy_above_hull_meV_per_atom": 17, "magnetic_order": "none"}, "notes_on_the_results": {"notes": ["Part of La 5d lies far down, among the s bands, which pull its lower mark down to −8.3 eV, and can pull its centre too, which comes out at −3.02 eV, so neither is given as a value.", "Within 1.5 eV of the Fermi level the density of states, per eV and atom and averaged over about 0.1 eV, is highest (3.01) at the upper end of that range. Unaveraged, it is under 0.002, as in a gap or a very light band, from about −1.41 to −1.21 eV."]}, "run_times": {"this_property": ["Our DFT code, r²SCAN+rVV10 single point with density of states (8 atoms, 200 k-points, 1,215-point k-mesh for the density of states): 40 s on 16 vCPUs (AMD EPYC)."]}}